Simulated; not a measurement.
{"formula": "RbNa2GaI4", "space_group": "P2/m", "property": "spin–orbit splittings at the band edges", "method": {"name": "r²SCAN with spin–orbit coupling", "program": "dft", "known_error": "In our tests on 11 semiconductors with no atom heavier than tellurium, r²SCAN's split-off energies were typically 5% under the measured ones (in Carrier and Wei, arXiv:cond-mat/0403409), while its gaps are usually too narrow, and its spin splittings have had only one test against measurement (Sakano et al., arXiv:1205.3005)."}, "notes": ["The bands, and so the gap, were made self-consistent with spin–orbit coupling, with no atom moved.", "The crystal has an inversion, which with time reversal keeps every level twofold, so no band's spins are split.", "Coordinates of k are in the reciprocal axes of the conventional cell.", "The remaining notes are on the crystal's structure and ground state.", "The gap of a halide in r²SCAN+rVV10 is typically 25 to 35% too narrow, by our tests."], "structure": {"cell": {"a": 8.121, "b": 4.673, "c": 8.285, "beta": 108.92}, "sites": [["Rb", "1a", 0, 0, 0], ["Na", "1f", 0, 0.5, 0.5], ["Na", "1g", 0.5, 0, 0.5], ["Ga", "1e", 0.5, 0.5, 0], ["I", "2m", 0.2574, 0, 0.7326], ["I", "2n", 0.272, 0.5, 0.2777]], "relaxed_in": "r²SCAN+rVV10", "starting_structure": "a calculated one from the Alexandria database"}, "values": {"r²SCAN_gap_without_the_coupling_eV": 3.25, "r²SCAN_gap_with_the_coupling_eV": 3.16, "valence_top_at": "near k = (0.18, 0.03, 0.43)", "conduction_bottom_at": "zone-boundary point k = (0.5, 0, 0)", "valence_spin_splitting_meV": 0, "valence_spin_splitting_coefficient_α_eV_Å": 0, "conduction_spin_splitting_meV": 0, "conduction_spin_splitting_coefficient_α_eV_Å": 0}, "ground_state": {"method": "r²SCAN+rVV10", "program": "dft", "energy_above_hull_meV_per_atom": 79, "magnetic_order": "none"}, "notes_on_the_results": {"notes": ["Without the coupling, neither edge is a threefold level that lies clear of the other bands, so no split-off energy is given."]}, "run_times": {"this_property": ["r²SCAN single point, 2 runs (8 atoms): 8 s (32 k-points) and 20 s (120 k-points) on 4 vCPUs (Intel Xeon).", "r²SCAN single point with band energies, 2 runs (8 atoms, 32 k-points): 26 s (bands at 90 k-points) and 28 s (bands at 36 k-points) on 4 vCPUs (Intel Xeon).", "r²SCAN+SOC single point with band energies (8 atoms, 32 k-points, with a search for the band edges over many further k-points): 21 s on 16 vCPUs (Intel Xeon).", "Together these used 11 vCPU-minutes."]}}